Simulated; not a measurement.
{"formula": "BaCaPb", "space_group": "Pnma", "property": "relaxed structure and formation energy", "method": {"name": "r²SCAN", "program": "our DFT code", "known_error": "On alloys and other crystals with few anions or none in our tests, it missed measured formation enthalpies by 0.05 eV per atom and volumes by 1.5% on average. Its competing phases and elements may have used one too. Put on one zero, their energies agreed within 0.13 meV per atom in nine of ten, but about one magnetic run in fifty ended in another state."}, "notes": ["A learned potential took the relaxation's first steps, and DFT finished it. No distortion of lower symmetry was looked for, except any that an order of spins or orbitals brings, so the crystal may be unstable against one.", "The values with spin–orbit coupling rest on a further run, with no atom moved. All the others leave it out. In our tests on six compounds, our DFT code and VASP differed by 0.01 eV per atom on average in the coupling's effect on the formation energy.", "The hull is built from a list of measured and predicted phases of these elements, in the same method. Most of those were relaxed by a learned potential and then loosely by DFT, which in a few left the potential's cell as it was.", "Without spin–orbit coupling, which lowers free atoms of Tl, Pb, Bi and Po, the cohesive energy is too high.", "The formation energy is relative to bcc Ba, fcc Ca and fcc Pb.", "Our list of phases has no other structure of this formula, so none was compared.", "Its two gaps alone don't show whether spin–orbit coupling has inverted the bands.", "Without spin–orbit coupling, the gap in r²SCAN of a compound of Pb, Bi or Po can be far wider than the real one, as it is in PbTe and Bi₂Te₃.", "With spin–orbit coupling a gap in r²SCAN is usually too narrow, unless the bands are inverted, so it needn't be nearer the real one than the gap without."], "caution": "Some of these results are doubtful; see the notes after them.", "structure": {"cell": {"a": 8.955, "b": 5.354, "c": 9.745}, "sites": [["Ba", "4c", 0.0208, 0.25, 0.1816], ["Ca", "4c", 0.144, 0.25, 0.5724], ["Pb", "4c", 0.2758, 0.25, 0.8927]], "relaxed_in": "r²SCAN", "before_relaxation": {"source": "a calculated one from the Materials Project", "space_group": "Pnma", "cell": {"a": 8.968, "b": 5.357, "c": 9.797}, "sites": [["Ba", "4c", 0.0212, 0.25, 0.1821], ["Ca", "4c", 0.1445, 0.25, 0.5711], ["Pb", "4c", 0.2748, 0.25, 0.892]]}}, "values": {"formation_energy_eV_per_atom": -0.784, "energy_above_hull_meV_per_atom": 0, "cohesive_energy_eV_per_atom": 3.1, "band_gap_eV": 0.51, "gap_is_direct": false, "least_direct_gap_eV": 0.55, "density_g_per_cm3": 5.47, "volume_Å3_per_atom": 38.93, "magnetic_order": "none", "formation_energy_with_spin_orbit_eV_per_atom": -0.8, "band_gap_with_spin_orbit_eV": 0.32, "least_direct_gap_with_spin_orbit_eV": 0.36, "dimensions_of_bonding": 3, "is_polar": false, "nearest_neighbours_Å": {"Ca–Pb": 3.28, "Ba–Pb": 3.62}, "neighbours": {"Ba": "5 Pb (1 at 3.62 and 4 at 3.84 Å), 6 Ca at 3.88 to 4.19 Å and 2 Ba at 4.45 Å", "Ca": "4 Pb (2 at 3.28, 1 at 3.31 and 1 at 3.34 Å), 6 Ba at 3.88 to 4.19 Å and 2 Ca at 3.98 Å", "Pb": "4 Ca (2 at 3.28, 1 at 3.31 and 1 at 3.34 Å) and 5 Ba (1 at 3.62 and 4 at 3.84 Å)"}, "lowest_mixture_of_other_formulas": [{"formula": "Ba2Pb", "space_group": "Pnma", "share_of_atoms": 0.5, "formation_energy_eV_per_atom": -0.745, "structure_is_from": "the Materials Project"}, {"formula": "Ca2Pb", "space_group": "Pnma", "share_of_atoms": 0.5, "formation_energy_eV_per_atom": -0.717, "structure_is_from": "the Materials Project"}], "energy_above_that_mixture_meV_per_atom": -54}, "notes_on_the_results": {"notes": ["With a gap as narrow as this crystal's, r²SCAN can put the wrong valley lowest, as it does in Ge.", "The relaxed crystal is itself among the listed phases, one from the Materials Project, and the Materials Project or the COD lists a sample in its space group.", "No moments survive from a start with parallel spins.", "The band gap is indirect, from a point near k = (0, 0.07, 0.2) to Γ. At their nearest, the two edges' k-points lie 0.15 Å⁻¹ apart. The least direct gap lies at Γ. Here k is in the reciprocal axes of the conventional cell."]}, "run_times": {"relaxation_and_ground_state": ["Our DFT code, r²SCAN single point, 2 runs (12 atoms, 24 k-points): 13 s and 29 s (spin-polarised) on 4 vCPUs (Intel Xeon).", "Our DFT code, r²SCAN relaxation, 2 runs (12 atoms): 26 s (90 k-points, 2 steps) and 50 s (54 k-points, 6 steps) on 4 vCPUs (Intel Xeon).", "Our DFT code, r²SCAN single point with band energies, 5 runs (12 atoms, 54 k-points): from 13 s (bands at 23 k-points) to 45 s (bands at 84 k-points) on 4 vCPUs, summing to 1.9 min.", "Our DFT code, r²SCAN+SOC single point with band energies (12 atoms, 24 k-points, bands at 15 k-points): 33 s on 4 vCPUs (AMD EPYC 9R45).", "Our DFT code, r²SCAN+SOC single point with band energies (12 atoms, 24 k-points, with a search for the band edges over many further k-points): 62 s on 16 vCPUs (AMD EPYC).", "Together these used 34 vCPU-minutes."]}}